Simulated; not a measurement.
{"formula": "NbV2Mo", "space_group": "P4/mmm", "property": "magnetic moments under pressure", "method": {"name": "r²SCAN, from cells of slightly less and more volume with the shape and atoms relaxed, at 0 K", "program": "dft", "known_error": "In our tests of r²SCAN on three strongly magnetic metals, the net moment's fall with pressure was within 12% of the measured one in two of them, but three times too small in YFe₂, and in 29 crystals whose d ln m/d ln V was 1 or more, another meta-GGA found no magnetic order in half, and typically differed by a factor of two in the rest."}, "caution": "The crystal's structure or ground state is in some doubt; see the notes after the results.", "values": {"log_moment_slope_with_log_volume": 10.9, "hydrostatic_bulk_modulus_GPa": 187}, "structure": {"cell": {"a": 3.098, "c": 6.263}, "sites": [["Nb", "1a", 0, 0, 0], ["V", "2h", 0.5, 0.5, 0.2622], ["Mo", "1b", 0, 0, 0.5]], "relaxed_in": "r²SCAN", "starting_structure": "a calculated one from the Alexandria database"}, "ground_state": {"method": "r²SCAN", "program": "dft", "energy_above_hull_meV_per_atom": 72, "magnetic_order": "antiferromagnetic"}, "notes_on_the_results": {"notes": ["With 2% less and more volume (steps of 0.02 in ln V), and the shape and atoms relaxed, in the same magnetic order, the pressure changes by +3.91 and −3.58 GPa, which is a bulk modulus of 187 GPa. Each 1% of volume changes a by 0.35% and c by 0.30%.", "The integral of the spin density's size, which is 0.32 μB per atom, changes by −22.73% when squeezed and by +20.87% when stretched, so d ln m/d ln V is 10.90.", "The remaining notes are on the crystal's structure and ground state.", "DFT often gives a metal weak moments that the real one lacks, so this one's may not be real."]}, "run_times": {"this_property": ["r²SCAN relaxation in a fixed cell, 6 runs (8 atoms, 800 k-points, spin-polarised): from 6 s (1 step) to 67 s (3 steps) on 16 vCPUs, summing to 3.2 min."]}}